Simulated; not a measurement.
{"formula": "MgGaF5", "space_group": "C222_1", "property": "lattice thermal conductivity", "of": {"temperature_K": 600}, "method": {"name": "the phonons' Boltzmann equation with three-phonon, four-phonon and isotope scattering, and wave-like tunnelling between branches, on forces from r²SCAN", "program": "The DFT code, phono3py 4.13 and FourPhonon 1.3, with our own scripts for the force constants", "known_error": "In our test of r²SCAN near 300 K on 7 crystals with such strongly damped phonons, it was typically a factor of 1.4 from the measured value, and mostly too low."}, "notes": ["The crystal is taken as perfectly ordered, and any mixing of its elements on one kind of site, as in a solid solution, would usually lower the conductivity, and greatly if their masses differ widely.", "The conductivity is a mean over directions, for the perfect lattice as it is at 0 K, whether or not that survives to this temperature.", "The force constants were fitted to the forces in 100 randomly displaced supercells, with Born charges found by perturbation theory with r²SCAN.", "The strongest bonds set the cubic forces' share, which says little of a loosely held atom.", "The carriers' medians are weighted by the heat that each mode carries, and that of the free path needn't be the product of the other two. These medians follow whichever modes still carry the heat, so more scattering can raise them.", "Branches are counted from the lowest at each wavevector.", "The phonons' mesh has 594 wavevectors, and a listed mode's share of the heat is that of all its equivalent wavevectors together. The modes nearest Γ also stand for the longer waves that the mesh misses, so their shares, and those of the lowest frequencies, depend on the mesh.", "Tunnelling between branches is in the conductivity, and is left out of the shares of the heat and of the medians.", "An element's sites are numbered in the order in which the structure lists them.", "Wavevectors q are in the reciprocal axes of the conventional cell. After ≡ comes the shortest equivalent one.", "The remaining notes are on the crystal's structure and ground state.", "The gap of a halide in r²SCAN is typically 25 to 35% too narrow, by our tests."], "caution": "Some of these results are doubtful; see the notes after them.", "structure": {"cell": {"a": 4.744, "b": 14.141, "c": 4.575}, "sites": [["Mg", "4b", 0, 0.1887, 0.25], ["Ga", "4b", 0, 0.4083, 0.25], ["F", "4a", 0.6626, 0, 0], ["F", "8c", 0.1716, 0.3026, 0.0338], ["F", "8c", 0.1953, 0.1018, 0.9973]], "relaxed_in": "r²SCAN", "starting_structure": "a calculated one, made by putting other elements into a structure from the Materials Project or the Crystallography Open Database and relaxing it with the learned potential PET-OMat"}, "values": {"conductivity_W_per_m_K": 3.1, "conductivity_by_axis_W_per_m_K": {"a": 2.9, "b": 2.8, "c": 3.5}, "isotopically_pure_conductivity_W_per_m_K": 3.1, "conductivity_in_100_nm_grains_W_per_m_K": 2.6, "conductivity_by_axis_within_one_100_nm_grain_W_per_m_K": {"a": 2.5, "b": 2.3, "c": 3.0}, "frequency_below_which_heat_is_carried_in_100_nm_grains_cm-1": {"50%": 74, "90%": 255}, "percent_of_heat_by_the_lowest_three_branches_in_100_nm_grains": 74, "lattice_thermal_diffusivity_mm2_per_s": 0.86, "isochoric_heat_capacity_MJ_per_m3_K": 3.57, "heat_carriers": {"median_free_path_nm": 15, "median_speed_km_per_s": 3.1, "median_lifetime_ps": 4.1, "percent_of_heat_capacity_that_carries_half_the_heat": 0.63}, "frequency_below_which_heat_is_carried_cm-1": {"50%": 64, "90%": 222}, "percent_of_heat_by_frequency_cm-1": {"0 to 50": 35, "50 to 100": 41, "100 to 150": 8, "150 to 200": 4, "200 to 250": 4, "250 to 300": 2, "300 to 350": 1, "350 to 400": 1, "over 400": 4}, "percent_of_heat_by_branch": {"1": 34, "2": 21, "3": 24, "4": 3, "5": 1, "6": 1, "7 to 42": 16}, "modes_that_carry_the_most_heat": [{"branch": 3, "at": "q = (0, 0, 1/11)", "equivalent_wavevectors": 2, "frequency_cm-1": 39, "speed_km_per_s": 5.8, "lifetime_ps": 16, "percent_of_heat": 3.4}, {"branch": 3, "at": "q = (0, 1/3, 0)", "equivalent_wavevectors": 2, "frequency_cm-1": 48, "speed_km_per_s": 5.9, "lifetime_ps": 12, "percent_of_heat": 3.2}, {"branch": 1, "at": "q = (1/9, 1/3, 1/11)", "equivalent_wavevectors": 8, "frequency_cm-1": 40, "speed_km_per_s": 3.1, "lifetime_ps": 12, "percent_of_heat": 2.6}, {"branch": 1, "at": "q = (1/9, 0, 1/11)", "equivalent_wavevectors": 4, "frequency_cm-1": 29, "speed_km_per_s": 2.9, "lifetime_ps": 26, "percent_of_heat": 2.6}, {"branch": 3, "at": "q = (1/9, 1/3, 0)", "equivalent_wavevectors": 4, "frequency_cm-1": 62, "speed_km_per_s": 5.3, "lifetime_ps": 6.8, "percent_of_heat": 2.4}, {"branch": 1, "at": "q = (0, 1/3, 1/11)", "equivalent_wavevectors": 4, "frequency_cm-1": 33, "speed_km_per_s": 3.1, "lifetime_ps": 20, "percent_of_heat": 2.3}, {"branch": 3, "at": "q = (1/9, 0, 0)", "equivalent_wavevectors": 2, "frequency_cm-1": 43, "speed_km_per_s": 5.3, "lifetime_ps": 11, "percent_of_heat": 2.2}, {"branch": 1, "at": "q = (1/9, 0, 0)", "equivalent_wavevectors": 2, "frequency_cm-1": 25, "speed_km_per_s": 3.1, "lifetime_ps": 29, "percent_of_heat": 2.1}], "heat_capacity_weighted_anharmonic_linewidth_percent_of_frequency": 4.7, "cubic_forces_at_classical_thermal_displacements_percent_of_harmonic": 26, "four_phonon_percent_of_heat_carrying_phonons_scattering": 11, "tunnelling_percent_of_conductivity": 23}, "ground_state": {"method": "r²SCAN", "program": "dft", "energy_above_hull_meV_per_atom": 17, "magnetic_order": "none"}, "notes_on_the_results": {"notes": ["The conductivity would be 10% higher without four-phonon scattering, and unchanged in the relaxation-time approximation.", "Our own correction for the longest sound waves, which phono3py's mesh samples poorly, gives 12% of the conductivity.", "The grains' walls are taken to scatter every phonon. The conductivity in grains includes 0.72 W/(m K) of tunnelling, which was calculated again with the walls' scattering added to the modes' widths. The values by axis within one grain include tunnelling.", "Tunnelling isn't calculated again for the mean values without four-phonon scattering and with one isotope of each element, but is held at 0.71 W/(m K).", "By the fitted force constants, the lowest optical mode at Γ is 116 cm⁻¹, moving the atoms mostly along a, with 55% of its kinetic energy on Ga and 38% on F (25% on F3 and 11% on F2); and the lowest mode of the waves that double the cell, at the zone-boundary point q = (1, 0, 0) ≡ (0, 1, 0), is 59 cm⁻¹, moving the atoms mostly along a, with 50% of its kinetic energy on F (26% on F2 and 19% on F3), 36% on Ga and 14% on Mg. A mode can be low because its atoms are heavy, so these shares needn't show which atom is held most loosely.", "At 600 K its phonons are strongly damped. Heat then also shifts their frequencies, which is left out, and can change the value by a third or more.", "A separate calculation of its harmonic spectrum, by frozen waves, found no imaginary mode at its own wavevectors."]}, "run_times": {"this_property": ["Drawing of randomly displaced supercells: 2 s on 4 vCPUs (AMD EPYC).", "r²SCAN single point, 36 runs: from 10 s (42 atoms, 6 k-points) to 22 s (70 atoms, 4 k-points) on 4 vCPUs (AMD EPYC), summing to 9.6 min.", "r²SCAN single point, 68 runs: from 7 s (56 atoms, 2×2×2 k-mesh) to 30 s (70 atoms, 12 k-points) on 16 vCPUs (AMD EPYC), summing to 10 min.", "r²SCAN DFPT permittivity and Born charges with their ground state (14 atoms, 75 k-points, further k-points of its own for the field's response): 9 s on 16 vCPUs (AMD EPYC).", "phono3py and FourPhonon, phonon Boltzmann transport with three-phonon scattering and randomly sampled four-phonon processes, after a fit of force constants to given forces (14 atoms, 594 three-phonon q-points): 4.7 min on 16 vCPUs (Intel Xeon).", "Together these used 4.7 vCPU-hours."]}}